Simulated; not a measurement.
{"formula": "Y3Ni2Sn2", "space_group": "Immm", "property": "electric field gradients and quadrupole couplings", "method": {"name": "r²SCAN", "program": "our DFT code", "known_error": "In our tests on 74 crystals, none a known magnet or with a U, 83 quadrupole couplings lay typically 10% from the measured ones, but small ones can be far off, and in four salts with nearly degenerate d orbitals Fe's Mössbauer splittings were mostly 1.6 to 3 times too large."}, "notes": ["The gradients are for atoms at rest. Vzz is the tensor's principal value of largest size. A coupling is the size of eQVzz/h, for the isotope's tabulated quadrupole moment Q (Stone, IAEA, INDC(NDS)-0833, 2021). A site's number counts its element's sites in the structure's order.", "Spin–orbit coupling is left out, which can move the gradients at and beside Sn. In our tests it moved some heavy elements' by next to nothing, and Bi's in Bi₂Se₃ by over half.", "The gradient at Ni is less sure than the known error says. In our repeats of gradients over 0.3 × 10²¹ V/m² that passed our other checks, our DFT code's and VASP's sizes differed by over a quarter at 17 of 48 sites of Ni and 12 of 44 of Ir, against 4% of all others.", "The gradients are those of the magnetic state, whose order, uneven filling of the orbitals or slight distortion can give a site a gradient or an asymmetry that the structure's symmetry forbids. Where it makes a site's atoms differ, the largest is given. An NQR line leaves out the hyperfine field of that order, which would split it."], "caution": "Some of these results are doubtful; see the notes after them.", "values": {"sites": {"Y1": {"Vzz_1e21_V_per_m2": -3.69, "asymmetry": 0.02}, "Y2": {"Vzz_1e21_V_per_m2": -2.52, "asymmetry": 0.34}, "Ni": {"Vzz_1e21_V_per_m2": 3.93, "asymmetry": 0.32, "Vzz_axis": "along c (towards a neighbouring Ni)", "isotope": "61Ni", "quadrupole_coupling_size_MHz": 15.4, "highest_NQR_line_MHz": 7.82}, "Sn": {"Vzz_1e21_V_per_m2": 4.96, "asymmetry": 0.12}}}, "structure": {"cell": {"a": 4.389, "b": 4.224, "c": 17.649}, "sites": [["Y", "2a", 0, 0, 0], ["Y", "4j", 0.5, 0, 0.1731], ["Ni", "4i", 0, 0, 0.4372], ["Sn", "4j", 0.5, 0, 0.357]], "relaxed_in": "r²SCAN", "starting_structure": "a guess, made by putting other elements into a known structure and scaling its cell"}, "ground_state": {"method": "r²SCAN", "program": "our DFT code", "energy_above_hull_meV_per_atom": 78, "magnetic_order": "antiferromagnetic"}, "notes_on_the_results": {"notes": ["By Löwdin's projections, Ni's d orbitals hold 8.86 electrons, and dxy + dx²−y² − (dxz + dyz)/2 − dz² is +0.16, with z along the axis of Vzz. These counts move charge from anions to cations, so they compare only between sites with like neighbours, and to about 0.03 electron. A positive imbalance makes Vzz more positive, but uneven p orbitals, which aren't counted, often outweigh it.", "At Y1, Y2 and Sn, a coarser mesh of k-points may change the gradient by up to a quarter, or by 0.04 × 10²¹ V/m² where it is small.", "The remaining notes are on the crystal's structure and ground state.", "Only some starts reach its moments, and DFT often gives such a metal moments that the real one lacks, so this one's may not be real."]}, "run_times": {"this_property": ["Our DFT code, r²SCAN single point with electric field gradients, 2 runs (14 atoms, spin-polarised): 97 s (256 k-points) and 2.5 min (600 k-points) on 16 vCPUs (Intel Xeon).", "Our DFT code, r²SCAN single point (14 atoms, 256 k-points, spin-polarised): 3.8 min on 16 vCPUs (Intel Xeon).", "Together these used 2.1 vCPU-hours."]}}